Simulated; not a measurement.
{"formula": "GaSb", "space_group": "F-43m", "property": "the elastic constants, and the bulk, shear and Young's moduli, in HSE06+D3", "method": {"name": "small strains in HSE06, starting from the crystal as relaxed in HSE06+D3", "program": "dft", "run_in": "HSE06+D3", "as_run": ["The DFT code strained the relaxed crystal in HSE06+D3. Its stresses are corrected for a coarse k-mesh by runs of r²SCAN+rVV10."], "in_general": "The crystal is relaxed in HSE06, with D3 dispersion if its ground state is in HSE06+D3 or has layers, chains or molecules, and strained slightly along each independent direction, in its magnetic order. Each cell's atoms are relaxed on a coarse k-mesh, and r²SCAN's change of stress on a fine one corrects for that, except in magnetic, correlated or nearly gapless insulators. The moduli are Hill's means at 0 K. The DFT code relaxes the crystal and each strained cell's atoms, and gives the stresses. Our own scripts combine them and fit the constants."}, "notes": ["The DFT code strained the relaxed crystal in HSE06+D3. Its stresses are corrected for a coarse k-mesh by runs of r²SCAN+rVV10."], "values": {"bulk_modulus_in_HSE06+D3_in_GPa": 61, "shear_modulus_in_HSE06+D3_in_GPa": 38, "Young's_modulus_in_HSE06+D3_in_GPa": 93}, "structure": {"cell": {"a": 6.049}, "sites": [["Ga", "4a", 0, 0, 0], ["Sb", "4c", 0.25, 0.25, 0.25]], "relaxed_in": "HSE06+D3", "starting_structure": "a calculated one from the Materials Project"}, "notes_on_the_results": {"notes": ["Elastic constants in GPa (atoms relaxed under strains of about 1%): C₁₁ = 94.8, C₁₂ = 43.6, C₄₄ = 48.5.", "A polycrystal, by Hill's mean: bulk modulus 60.7 GPa, shear modulus 37.5 GPa, Young's modulus 93.3 GPa, Poisson's ratio 0.24.", "Held at the hybrid's lattice and not its own, and with its atoms relaxed, r²SCAN+rVV10 gives a bulk modulus of 63.4 GPa and a shear modulus of 35.8 GPa."]}, "run_times": {"this_calculation": ["r²SCAN+rVV10 relaxation in a fixed cell for the elastic constants, 3 runs (2 atoms, 1,024 k-points): from 7 s (1 step) to 34 s (3 steps) on 4 vCPUs (Intel Xeon), summing to 75 s.", "HSE06+D3 relaxation in a fixed cell for the elastic constants, 2 runs (2 atoms, 5×5×5 k-mesh, 3 steps): 15 to 18 s each on 16 vCPUs (Intel Xeon).", "r²SCAN+rVV10 single point for the elastic constants, 4 runs (2 atoms): from 4 s (5×5×5 k-mesh) to 10 s (1,024 k-points) on 4 vCPUs (Intel Xeon), summing to 29 s.", "Together these used 16 vCPU-minutes."]}}